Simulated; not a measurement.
{"material": "amorphous Hf₀.₇Nd₀.₃O₁.₃₅N₀.₃₄ on 4H-SiC", "family": "amorphous insulators on GaN and silicon carbide", "design": {"channel": "4H-SiC", "host": "Hf", "guest": "Nd", "share": 0.3, "nitrogen": 0.2}, "what": "one cell of amorphous Hf₀.₇Nd₀.₃O₁.₃₅N₀.₃₄", "formula": "Hf26Nd11N13O49", "method": "Quenched from the melt with the learned potential PET-MAD, which also gave the vibrations, and relaxed with its cell in r²SCAN (our DFT code). The gap with vibrations is from one snapshot, so its difference from the gap at rest is noisy. A gap is at Γ. It passes over one filled level for every 20 anions, and up to as many empty ones that are spread over fewer than ten atoms. The optical permittivity is from r²SCAN in VASP.", "check_against_measurements": {"summary": "Barriers for holes were compared with 18 photoemission values from three groups, mostly of simple oxides on GaN. A change of insulator within one group's values was 0.63 eV off, against 1.03 eV for predicting no change, but among the metal oxides alone it was hardly better than predicting no change. Barriers for electrons failed the same check (1.6 eV off, no better than no change), and oxynitrides, the interface's own dipole and the other properties are unchecked.", "properties": {"barrier for holes": {"bar": "missed, with an error in a change of 0.63 eV, where 0.5 was allowed and predicting no change gives 1.03", "least_change_taken_as_resolved": "0.65 eV"}}, "failed": {"barrier for electrons": "an error in a change of 1.63 eV, against a bar of 0.50 and 1.60 for predicting no change"}}, "known_limit": "Against 12 measured cases on GaN and SiC, ten of this method's conduction edges were within about 0.8 eV, as often high as low. MgO's was about 3 eV too low, and that of an oxide of Al and Ti 1.5 eV too high. So a change in the barrier for electrons between insulators was no better than predicting none. Where our DFT code holds a lanthanide's 4f shell in the core, it uses pslibrary's PAW files with an added f projector. That projector was set by agreement with VASP, so a repeat in VASP isn't wholly independent.", "caveats": ["The learned potential treated Nd as La. DFT has Nd with its 4f shell in the core, so the edges leave out any 4f levels.", "By our own rule, a cell is partly crystallised if its cations' strongest Bragg peak is over half a perfect crystal's. Glassy ones have 0.15 to 0.4 of it, and some lie between.", "The hybrid's gaps of these glasses can miss those of real films by about 2 eV either way. Silica's is 9.9 eV against a measured 8.9 (Afanas'ev and Stesmans, 2000), and MgO's barriers on GaN are 2.3 eV for holes and 0.1 for electrons, against a measured 1.2 and 2.8 (Supardan and colleagues, 2019)."], "quench_ps": 13.8, "partly_crystallised": false, "density_g_cm3": 8.706, "optical_permittivity_zz": 4.771, "gap_ev": {"r2scan": 3.281, "hse06": 4.096, "dielectric_dependent_pbe0": 4.524, "dielectric_dependent_pbe0_with_vibrations": 4.39}, "cations": {"Hf": {"anions_around": 6.0, "median_bond_angstrom": 2.111}, "Nd": {"anions_around": 7.091, "median_bond_angstrom": 2.459}}, "largest_force_left_ev_angstrom": 0.041, "structure_from_learned_potential": {"lattice_angstrom": [[11.182, 0.0, 0.0], [0.0, 11.182, 0.0], [0.0, 0.0, 11.182]], "sites_fractional": [["Hf", 0.2634, 0.736, 0.4826], ["Hf", 0.1508, 0.8398, 0.2441], ["Hf", 0.4418, 0.9408, 0.8821], ["Nd", 0.4033, 0.3559, 0.9846], ["Nd", 0.5121, 0.9863, 0.5132], ["O", 0.676, 0.4369, 0.6334], ["O", 0.6868, 0.8196, 0.5434], ["Hf", 0.666, 0.1914, 0.0552], ["O", 0.187, 0.2251, 0.3495], ["O", 0.7298, 0.7555, 0.9047], ["O", 0.2937, 0.088, 0.5744], ["N", 0.6942, 0.3213, 0.1843], ["O", 0.0478, 0.5441, 0.889], ["Hf", 0.2738, 0.3799, 0.3735], ["O", 0.5644, 0.6597, 0.2183], ["O", 0.5521, 0.3336, 0.4501], ["O", 0.9768, 0.3693, 0.2542], ["O", 0.9828, 0.7954, 0.9032], ["Nd", 0.3585, 0.6186, 0.2001], ["N", 0.1489, 0.8837, 0.5429], ["Nd", 0.4915, 0.974, 0.1849], ["O", 0.2261, 0.7782, 0.0916], ["Hf", 0.8887, 0.6365, 0.8794], ["O", 0.3765, 0.8367, 0.5887], ["Hf", 0.9845, 0.2889, 0.4241], ["N", 0.3199, 0.3594, 0.5517], ["Hf", 0.6714, 0.7334, 0.3501], ["Hf", 0.9489, 0.1018, 0.6777], ["O", 0.7353, 0.8009, 0.1495], ["O", 0.3299, 0.0905, 0.8141], ["O", 0.5464, 0.1718, 0.6726], ["O", 0.3266, 0.8044, 0.3221], ["O", 0.8058, 0.4765, 0.8344], ["O", 0.8424, 0.8078, 0.3562], ["N", 0.8053, 0.1359, 0.9408], ["Nd", 0.3648, 0.6516, 0.8483], ["Hf", 0.8301, 0.4427, 0.1697], ["O", 0.6343, 0.6013, 0.4593], ["O", 0.4881, 0.1994, 0.1078], ["N", 0.2756, 0.8481, 0.8433], ["Hf", 0.6712, 0.0937, 0.7922], ["O", 0.1553, 0.0421, 0.0051], ["O", 0.5653, 0.6442, 0.7342], ["O", 0.5546, 0.9307, 0.7448], ["Hf", 0.1338, 0.8662, 0.9662], ["Hf", 0.8557, 0.3026, 0.8793], ["Hf", 0.372, 0.2443, 0.6751], ["O", 0.0924, 0.024, 0.7671], ["Hf", 0.6836, 0.788, 0.7163], ["O", 0.407, 0.3898, 0.2406], ["N", 0.9965, 0.8734, 0.1391], ["Hf", 0.034, 0.5474, 0.3392], ["O", 0.0133, 0.5921, 0.145], ["O", 0.2623, 0.6172, 0.6403], ["O", 0.7945, 0.2101, 0.7064], ["O", 0.1773, 0.2892, 0.0207], ["O", 0.2746, 0.5236, 0.0006], ["Hf", 0.6215, 0.4748, 0.8156], ["Hf", 0.8921, 0.7245, 0.192], ["Nd", 0.7992, 0.0151, 0.3479], ["N", 0.5323, 0.5409, 0.9662], ["N", 0.0977, 0.7152, 0.3651], ["O", 0.4828, 0.1144, 0.3345], ["O", 0.1778, 0.0058, 0.2965], ["O", 0.5897, 0.8927, 0.3408], ["Hf", 0.1065, 0.4684, 0.0466], ["Nd", 0.0923, 0.1609, 0.1733], ["Hf", 0.5376, 0.2773, 0.2798], ["Nd", 0.1329, 0.4507, 0.6558], ["O", 0.9428, 0.9963, 0.5337], ["N", 0.0516, 0.2029, 0.5711], ["O", 0.8421, 0.6974, 0.7139], ["O", 0.7873, 0.9619, 0.7586], ["N", 0.8325, 0.5734, 0.3066], ["N", 0.9565, 0.5598, 0.5254], ["O", 0.2501, 0.3092, 0.793], ["O", 0.9744, 0.1276, 0.3411], ["O", 0.1867, 0.4785, 0.2307], ["Hf", 0.7921, 0.5063, 0.4879], ["Hf", 0.6804, 0.2648, 0.5574], ["Hf", 0.6199, 0.6865, 0.0426], ["Nd", 0.4726, 0.5166, 0.5604], ["N", 0.487, 0.812, 0.9995], ["O", 0.6514, 0.3064, 0.8991], ["O", 0.4639, 0.396, 0.7623], ["O", 0.5675, 0.0629, 0.9395], ["N", 0.8137, 0.3285, 0.4545], ["O", 0.114, 0.4241, 0.4481], ["Hf", 0.2488, 0.9408, 0.6804], ["Hf", 0.1271, 0.0627, 0.4647], ["O", 0.0102, 0.243, 0.8115], ["Hf", 0.166, 0.1685, 0.8705], ["O", 0.8034, 0.596, 0.0546], ["Nd", 0.9536, 0.7787, 0.5432], ["Nd", 0.825, 0.9302, 0.9931], ["O", 0.6902, 0.0957, 0.495], ["O", 0.9335, 0.3698, 0.0277], ["O", 0.3347, 0.5742, 0.4061], ["O", 0.6949, 0.0466, 0.1583]]}, "structure_after_r2scan": {"lattice_angstrom": [[11.129, -0.0, -0.042], [-0.0, 11.11, 0.131], [-0.042, 0.131, 11.099]], "sites_fractional": [["Hf", 0.2586, 0.7231, 0.4996], ["Hf", 0.1557, 0.8661, 0.2546], ["Hf", 0.4311, 0.9405, 0.8936], ["Nd", 0.4046, 0.3599, 0.0286], ["Nd", 0.5218, 0.9704, 0.5288], ["O", 0.6798, 0.4271, 0.6406], ["O", 0.6923, 0.8552, 0.5736], ["Hf", 0.6658, 0.184, 0.0714], ["O", 0.1884, 0.261, 0.298], ["O", 0.7218, 0.7418, 0.9185], ["O", 0.3311, 0.0687, 0.5877], ["N", 0.6932, 0.3087, 0.2016], ["O", 0.0453, 0.5368, 0.8742], ["Hf", 0.2812, 0.4092, 0.357], ["O", 0.5549, 0.6438, 0.2222], ["O", 0.612, 0.3767, 0.4358], ["O", 0.9876, 0.3932, 0.2505], ["O", 0.9717, 0.7953, 0.9154], ["Nd", 0.3477, 0.6465, 0.1879], ["N", 0.1312, 0.8314, 0.571], ["Nd", 0.4899, 0.9692, 0.1926], ["O", 0.2229, 0.8036, 0.1009], ["Hf", 0.8819, 0.6262, 0.9014], ["O", 0.3716, 0.8254, 0.5844], ["Hf", 0.0075, 0.2737, 0.4018], ["N", 0.3689, 0.2989, 0.4861], ["Hf", 0.674, 0.7218, 0.3347], ["Hf", 0.9727, 0.1301, 0.6406], ["O", 0.7454, 0.7696, 0.1547], ["O", 0.3443, 0.1193, 0.8319], ["O", 0.5642, 0.1556, 0.6654], ["O", 0.3135, 0.8038, 0.3297], ["O", 0.8059, 0.4667, 0.8307], ["O", 0.8346, 0.8128, 0.3652], ["N", 0.8072, 0.1337, 0.9557], ["Nd", 0.361, 0.6466, 0.8384], ["Hf", 0.8222, 0.4368, 0.1723], ["O", 0.6557, 0.6238, 0.485], ["O", 0.491, 0.1855, 0.1368], ["N", 0.2649, 0.8523, 0.8422], ["Hf", 0.6733, 0.089, 0.8084], ["O", 0.141, 0.0505, 0.9852], ["O", 0.5571, 0.6328, 0.7333], ["O", 0.5316, 0.9147, 0.7554], ["Hf", 0.123, 0.8729, 0.9666], ["Hf", 0.8601, 0.296, 0.8792], ["Hf", 0.3875, 0.2372, 0.6691], ["O", 0.099, 0.0448, 0.7473], ["Hf", 0.6769, 0.7827, 0.7342], ["O", 0.4181, 0.3935, 0.2337], ["N", 0.9955, 0.8994, 0.1465], ["Hf", 0.0242, 0.5472, 0.3595], ["O", 0.9799, 0.6082, 0.0948], ["O", 0.2688, 0.5921, 0.6452], ["O", 0.7964, 0.1972, 0.7151], ["O", 0.1862, 0.2989, 0.0053], ["O", 0.2679, 0.5375, 0.0001], ["Hf", 0.618, 0.4614, 0.8222], ["Hf", 0.9199, 0.7425, 0.2111], ["Nd", 0.7959, 0.0181, 0.3549], ["N", 0.5142, 0.5328, 0.9618], ["N", 0.0682, 0.7222, 0.336], ["O", 0.4328, 0.0939, 0.3518], ["O", 0.1949, 0.0357, 0.2828], ["O", 0.5871, 0.8789, 0.3483], ["Hf", 0.1014, 0.4764, 0.0484], ["Nd", 0.0744, 0.1588, 0.1474], ["Hf", 0.5391, 0.2628, 0.3125], ["Nd", 0.0972, 0.4666, 0.6735], ["O", 0.8934, 0.0087, 0.547], ["N", 0.1013, 0.1647, 0.5179], ["O", 0.8367, 0.6942, 0.7285], ["O", 0.7644, 0.9427, 0.7965], ["N", 0.8313, 0.5639, 0.3134], ["N", 0.9553, 0.5704, 0.5353], ["O", 0.2365, 0.3091, 0.7331], ["O", 0.9386, 0.1487, 0.2943], ["O", 0.1835, 0.5118, 0.2214], ["Hf", 0.795, 0.5002, 0.498], ["Hf", 0.6962, 0.2599, 0.5619], ["Hf", 0.6098, 0.6685, 0.0465], ["Nd", 0.4915, 0.5127, 0.5558], ["N", 0.4752, 0.8059, 0.0165], ["O", 0.6401, 0.2975, 0.9104], ["O", 0.4683, 0.3876, 0.7367], ["O", 0.5648, 0.0541, 0.9546], ["N", 0.8663, 0.3126, 0.5083], ["O", 0.1256, 0.4249, 0.459], ["Hf", 0.2304, 0.9328, 0.6731], ["Hf", 0.2628, 0.1377, 0.4218], ["O", 0.0128, 0.2659, 0.7885], ["Hf", 0.1741, 0.1857, 0.8561], ["O", 0.7612, 0.5471, 0.0403], ["Nd", 0.9253, 0.791, 0.5587], ["Nd", 0.8118, 0.9214, 0.0057], ["O", 0.6484, 0.1414, 0.4317], ["O", 0.9405, 0.3554, 0.0318], ["O", 0.3448, 0.5744, 0.4069], ["O", 0.6917, 0.0268, 0.1654]]}, "run_times": ["r²SCAN and HSE06 on the channel's crystal in our DFT code (8 atoms): 8 s on 16 vCPUs (Intel Xeon).", "melt, quench and vibrations of the glass with PET-MAD, 6 runs (99 atoms): 1,152 to 2,224 s each on 4 vCPUs (AMD EPYC, Intel Xeon).", "r²SCAN relaxation of the glass in our DFT code, 6 runs (99 atoms): 257 to 959 s each on 16 vCPUs (Intel Xeon).", "levels of the glass in our DFT code, once with HSE06 and twice with dielectric-dependent PBE0, 6 runs (99 atoms): 677 to 1,333 s each on 16 vCPUs (Intel Xeon).", "melt and quench of the insulator on the channel with PET-MAD, 10 runs (270 atoms): 769 to 2,527 s each on 16 vCPUs (AMD EPYC, Intel Xeon).", "r²SCAN relaxation of the stack in our DFT code, 10 runs (366 atoms): 341 to 886 s each on 16 vCPUs (Intel Xeon)."]}